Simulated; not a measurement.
{"fragment": "CH3C(CH2)CH2", "formula": "C4H7", "face": "tetragonal WSi₂(112)", "about": "Part of a network of reactions for the thermal atomic layer deposition of WSi2 on itself. The slab was cut from the crystal at rev-vdW-DF2's lattice (a = 3.226, c = 7.858 Å), and is 8.4 Å thick, with its lowest 57% of atoms held and Si outermost. In rev-vdW-DF2 it had the lowest surface energy of 19 endings of 9 low-index faces that aren't polar, each in its smallest cell, at chemical potentials midway between those of the film's equilibria with its two neighbouring solids. In rev-vdW-DF2's tests of this slab with Cl, CO and an adatom, a finer k-mesh than the energies' moved an energy of adsorption by up to 0.005 eV (0.3%), a wider cell (where the site was the same) by 0.04 eV (2.4%), and more held layers by 0.09 eV (5.5%), where the percentages are of those energies' mean size. Its outer atoms shift off their symmetric places, in patterns that lie within 0.02 eV a cell of one another. The film is taken to be this form of the crystal, though it may grow in another, or be amorphous.", "method": "Plane-wave PAW DFT. rev-vdW-DF2 made the structures and vibrations, from starts that learned potentials proposed, and r²SCAN+rVV10, optB88-vdW and RPBE are single points on those structures. optB88-vdW is close kin to rev-vdW-DF2, so their agreement shows little, and RPBE has no dispersion, so it binds large fragments too weakly. A star marks what is adsorbed. Each fragment is alone in its cell on a clean face, where a film that grows is crowded and rough. Energies are electronic, with no zero-point energy unless they say so. The slab is W24Si60, with its lowest 48 atoms held, in a cell of 1.24 nm² by 25 Å, with a dipole correction. Its k-mesh is 2×2 shifted for structures and 3×3 for energies, which are extrapolated from a Gaussian smearing of 0.2 eV. Each energy had a search for lower electronic states. rev-vdW-DF2's also tested for a magnet, and the other methods have spin only where it found one. Free molecules and solids were relaxed in rev-vdW-DF2 too, in cells and meshes of their own, and each method has one cutoff for them and the slab. Atoms count as bonded within 1.22 times the sum of their covalent radii plus 0.1 Å, and hollows of different stacking aren't told apart. Wavenumbers are with the slab held still, so by the reduced mass the stretch of a bond to one of its atoms is too low, by up to about half where that atom is much the lighter.", "search": "The learned potential PET-MAD relaxed 112 starts, which were made by docking it at random sites. It then tried 64 changes to the lowest. Another learned potential relaxed 144 more starts. DFT relaxed 5 of the proposed structures.", "known_errors": ["Against 9 binding energies of H, O and small molecules on Ru, Rh and Ir, derived from measurements, the mean absolute error was 0.33 eV (29% of the mean size) in rev-vdW-DF2, 0.49 (43%) in r²SCAN+rVV10, 0.33 (29%) in optB88-vdW and 0.29 (25%) in RPBE. In rev-vdW-DF2, all of them were too strong. RPBE's error is mostly that of NH₃ and two alkanes, which it binds too weakly or not at all. In rev-vdW-DF2, 7 differences between them of over 0.2 eV (0.61 on average) were 25% off, and 100% had the right sign. So rev-vdW-DF2 missed our pass mark (0.2 eV and 25%, with differences under 50% off and 85% right in sign). Trends between faces are barely tested. No measured case had a halogen, a precursor or a large ligand, or was on Mo or a compound.", "A random 75 early fragments were searched again, about three times as hard and from another seed. In rev-vdW-DF2 that found a state over 0.1 eV lower (3% of a mean formation energy) in 6 of them, by at most 0.8 eV. The larger ones among them had had about 50 to 65 starts on PET-MAD, where later ones have 112."], "formation_energy_eV": {"reaction": "4 CH4(g) → CH3C(CH2)CH2* + 4.5 H2(g)", "rev-vdW-DF2": 2.25, "r²SCAN+rVV10": 2.57, "optB88-vdW": 2.23, "RPBE": 3.58, "range": "1.35 eV, 51% of their mean size (0.34 eV without RPBE)", "signs": "agree"}, "in_rev-vdW-DF2": {"bonded": "C to 1 Si (×3)", "bonds_to_the_slab_Å": {"C1–Si(s)": [1.95], "C4–Si(s)": [2.02], "C5–Si(s)": [1.95]}, "own_bonds_Å": {"C1–C4": 1.55, "C4–C5": 1.55, "C4–C8": 1.53}, "bader_charge_e": -1.62, "bader_charges_e": {"C1": -0.61, "C4": -0.46, "C5": -0.61, "C8": 0.01}, "work_function_eV": {"clean": 4.63, "with_it": 4.22}, "largest_move_of_a_slab_atom_Å": 0.29, "poses_and_their_eV_above_it_on_the_structures_mesh": [["C to 1 Si (×3)", 0.0], ["C to 1 Si", 0.22], ["C to 1 Si", 0.23], ["C to 1 Si (×2)", 0.26], ["C to 1 Si (×2)", 0.38]], "structure_Å": "C1 0.00 0.00 1.78; H2 0.08 -0.75 2.58; H3 0.62 0.86 2.06; C4 -1.48 0.40 1.53; C5 -1.86 1.88 1.77; H6 -2.58 1.98 2.59; H7 -0.98 2.49 2.02; C8 -2.42 -0.53 2.32; H9 -3.47 -0.31 2.10; H10 -2.23 -1.59 2.09; H11 -2.25 -0.37 3.40; Si(s) 0.72 -0.67 0.10; Si(s) -1.92 -0.05 -0.38; Si(s) -2.55 2.59 0.10"}, "run_times": ["a search for a fragment's poses with the learned potential PET-MAD (95 atoms): 545 s on 16 vCPUs (AMD EPYC).", "relaxations with a learned potential, and not DFT (95 atoms): 19 s on one shared H100.", "rev-vdW-DF2 relaxation of a slab, 6 runs (84 to 95 atoms): 26 to 240 s each on 16 vCPUs (AMD EPYC, Intel Xeon).", "rev-vdW-DF2 single point on a slab, with a search for lower electronic states, 3 runs (84 to 95 atoms): 16 to 281 s each on 16 vCPUs (AMD EPYC, Intel Xeon).", "r²SCAN+rVV10 single point on a slab, with a search for lower electronic states, 2 runs (84 to 95 atoms): 82 to 354 s each on 16 vCPUs (AMD EPYC, Intel Xeon).", "optB88-vdW single point on a slab, with a search for lower electronic states, 2 runs (84 to 95 atoms): 29 to 58 s each on 16 vCPUs (AMD EPYC, Intel Xeon).", "RPBE single point on a slab, with a search for lower electronic states, 2 runs (84 to 95 atoms): 19 to 52 s each on 16 vCPUs (AMD EPYC, Intel Xeon).", "rev-vdW-DF2 force constants of an adsorbate by finite differences in the DFT code, 2 runs (95 atoms): 783 to 1,197 s each on 16 vCPUs (AMD EPYC, Intel Xeon)."]}